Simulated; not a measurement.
{"formula": "Ba3As14", "space_group": "P2_1/c", "property": "point defect", "of": {"defect": "N on As's site", "site": ["As", "4e", 0.3899, 0.5595, 0.8238]}, "method": {"name": "r²SCAN+rVV10 supercell at one k-point, searched from several starting structures in PBEsol, corrected for its size, and set against HSE06's band edges", "program": "VASP 6.6.1, with our DFT code for the band edges and the permittivity, and pydefect 0.10.1 for the correction"}, "notes": ["N₂ is taken as no richer than at 1000 K and 1 bar, and all else is at 0 K.", "An electron that might trap itself beside it wasn't sought. Only the nearest neighbours are listed, so longer bonds may be left out.", "The remaining notes are on the crystal's structure and ground state.", "The gap in r²SCAN+rVV10 is typically 20 to 30% too narrow, by our tests."], "structure": {"cell": {"a": 6.866, "b": 13.671, "c": 12.18, "beta": 124.09}, "sites": [["Ba", "2a", 0, 0, 0], ["Ba", "4e", 0.1816, 0.1565, 0.3742], ["As", "4e", 0.0409, 0.1437, 0.639], ["As", "4e", 0.2587, 0.2213, 0.1322], ["As", "4e", 0.2932, 0.5031, 0.1855], ["As", "4e", 0.3155, 0.079, 0.8724], ["As", "4e", 0.3438, 0.7183, 0.7202], ["As", "4e", 0.3539, 0.686, 0.5265], ["As", "4e", 0.3899, 0.5595, 0.8238]], "relaxed_in": "r²SCAN+rVV10", "starting_structure": "a measured one from the Crystallography Open Database"}, "values": {"host_band_gap_eV": 1.76, "stable_charges": [0], "further_charges_may_be_stable": true, "transition_levels": [], "formation_energy_with_fermi_level_at_valence_band_top_eV": {"0": 1.79}, "formation_energy_with_fermi_level_in_mid_gap_eV": 1.79, "growth_for_these_energies": {"favours_the_defect": "most", "chemical_potentials_from_elements_at_0_K_eV": {"N": -1.03, "As": -0.04}, "in_equilibrium_with": ["N₂ gas at 1000 K and 1 bar", "solid BaAs₃ from the Materials Project"]}}, "ground_state": {"method": "r²SCAN+rVV10", "program": "our DFT code", "energy_above_hull_meV_per_atom": 0, "magnetic_order": "none"}, "notes_on_the_results": {"notes": ["Charges from +2 to −2 were calculated, in a supercell of 68 atoms whose images lie 12.2 Å apart. There, at one mean-value k-point, away from Γ, VASP relaxed 19 defect structures with PBEsol, and then, with r²SCAN+rVV10, the best at each charge that the defect held. A relaxation stops, often at its first step in the second functional, once it is predicted to gain under 4 meV more in the first or 8 meV in the second, and that gain is counted. One that runs out of steps may have up to 50 meV left. The size correction (after Kumagai and Oba) uses a static permittivity of 13.7 to 18.0 by axis. Of three sites it is on the one that is lowest at a charge of 0, by 0.48 and 0.71 eV in PBEsol. Its other charges were started only there, and on another site its levels may differ. Of the seven sites that As has, only three were calculated.", "Aligned by the mean electrostatic potential, HSE06's valence-band top lies 0.18 eV below r²SCAN+rVV10's, and its conduction-band bottom 0.20 eV above r²SCAN+rVV10's, whose gap is 1.38 eV with the supercell's settings. Unless it is said below, a deep level stays put while those edges move, so its depth changes by that edge's shift.", "At a charge of 0, it has 2 As at 1.82 to 1.87 Å, where As had 2 As at 2.40 to 2.44 Å, and lies 0.5 Å off the site. At a charge of +2, it has 2 As at 1.82 to 1.88 Å, where As had 2 As at 2.40 to 2.44 Å, and lies 0.6 Å off the site, and 2 As atoms have moved 0.5 to 0.7 Å off their sites. At a charge of −2, it has 2 As at 1.82 to 1.86 Å, where As had 2 As at 2.40 to 2.44 Å, and lies 0.5 Å off the site.", "The last two holes at a charge of +2 were also put into the perfect crystal, with their distortion, and relaxed as the defect was. Their level there is 0.05 eV below the valence-band top. The defect's own level can't be set directly against that, since its size correction puts the whole charge at the guest. With the guest and the pair corrected as two point charges instead, the defect binds each hole 0.04 eV more deeply than the perfect crystal does. The crystal may also hold a deeper pair of another kind, which wasn't sought. The last two electrons at a charge of −2 were also put into the perfect crystal, with their distortion, and relaxed as the defect was. Their level there is 1.48 eV above the valence-band top. The defect's own level can't be set directly against that, since its size correction puts the whole charge at the guest. With the guest and the pair corrected as two point charges instead, the defect binds each electron about as deeply as the perfect crystal does. The crystal may also hold a deeper pair of another kind, which wasn't sought.", "These further numbers aren't settled. The distortion that traps the hole costs 0.44 eV, so that its light would peak at 1.25 eV. With a calculated band mass of 1.4 free-electron masses, a hydrogen-like model would bind the hole at a charge of −1 by roughly 0.34 eV, though it doesn't hold for so tight an orbit.", "At a charge of +2 the last two holes are bound hardly more deeply, if at all, than a pair that the perfect crystal holds by itself. So they may well be the host's, and that charge isn't counted. At a charge of −2 the last two electrons are bound hardly more deeply, if at all, than a pair that the perfect crystal holds by itself. So they may well be the host's, and that charge isn't counted. Whether a charge more positive than 0 is stable isn't known, since that turns on an energy that this method can't give. Whether a charge more negative than 0 is stable isn't known, since that turns on an energy that this method can't give.", "At one or more charges, the potentials at the distant atoms, on which the correction for the supercell's size is aligned, disagree among themselves. So that correction is unusually uncertain there, and the values that it's likeliest to spoil aren't given."], "on_the_method": {"known_error": "This sort of defect wasn't checked systematically, but donors' levels deeper than 0.1 eV were 0.4 eV from measured ones on average, and anion vacancies' 0.6 eV; formation energies were 0.5 eV off for Schottky and Frenkel pairs, nearly all in halides, and a like calculation of neutral oxygen vacancies was 0.8 eV off."}}, "run_times": {"this_property": ["Our DFT code, r²SCAN single point (34 atoms, 12 k-points): 34 s on 4 vCPUs (AMD EPYC).", "Our DFT code, r²SCAN single point (34 atoms, 54 k-points): 30 s on 16 vCPUs (AMD EPYC).", "Our DFT code, r²SCAN single point with band energies, 3 runs (34 atoms, 12 k-points): from 56 s (bands at 49 k-points) to 66 s (bands at 55 k-points) on 16 vCPUs (AMD EPYC), summing to 3.1 min.", "Our DFT code, HSE06 single point with band energies (34 atoms, 6 k-points, bands at 6 k-points): 6.6 min on 32 vCPUs (AMD EPYC).", "Our DFT code, r²SCAN single point with band energies (34 atoms, 24 k-points, bands at 4 k-points): 23 s on 16 vCPUs (AMD EPYC).", "Our DFT code, r²SCAN DFPT Γ-point phonons, permittivity and Born charges with their ground state (34 atoms, 36 k-points, 60-point k-mesh for the density and further k-points of its own for the field's response): 13 min on 16 vCPUs (AMD EPYC).", "pydefect, finite-size charge corrections, 34 runs: 2 to 6 s each on 4 vCPUs (AMD EPYC), summing to 97 s.", "Its runs, timed or not, include those on the perfect crystal, and any on an element, but not those behind its hull of competing phases."]}}